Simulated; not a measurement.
{"formula": "CaYAsS", "space_group": "R3m", "property": "effective masses", "method": {"name": "r²SCAN without spin–orbit coupling or phonons, as the bare bands' conductivity masses, averaged over each edge's carriers at 300 K", "program": "The DFT code and BoltzTraP2 26.3.1", "known_error": "In our tests against HSE06 with spin–orbit coupling, r²SCAN's mean masses were 8% off for the electrons of 12 semiconductors and 13% off for the holes of nine, which were mostly too light."}, "notes": ["A carrier's mass is the harmonic mean over directions.", "The distance to the next band is the least at one k-point, among the states within 0.1 eV of the edge.", "Spin–orbit coupling splits a degenerate valence top, and can make the holes' density-of-states mass lighter.", "Coordinates of k are in the reciprocal axes of the conventional cell."], "structure": {"cell": {"a": 4.091, "c": 20.085}, "sites": [["Ca", "3a", 0, 0, 0], ["Y", "3a", 0, 0, 0.4978], ["As", "3a", 0, 0, 0.7533], ["S", "3a", 0, 0, 0.2468]], "relaxed_in": "r²SCAN", "starting_structure": "a calculated one from the Alexandria database"}, "values": {"electron_mass_mₑ": 0.32, "electron_masses_by_direction_mₑ": {"in the ab plane": 0.32, "along c": 0.33}, "electron_density_of_states_mass_mₑ": 0.88, "effective_density_of_conduction_states_at_300_K_per_cm3": 2.1e+19, "conduction_bottom_at": "zone-boundary point k = (0, 0.5, 1)", "distance_to_the_next_conduction_band_eV": 2.93, "hole_mass_mₑ": 0.54, "hole_masses_by_direction_mₑ": {"in the ab plane": 0.48, "along c": 0.75}, "hole_density_of_states_mass_mₑ": 0.86, "effective_density_of_valence_states_at_300_K_per_cm3": 2e+19, "valence_top_at": "Γ", "distance_to_the_next_valence_band_eV": 0.0}, "ground_state": {"method": "r²SCAN", "program": "dft", "energy_above_hull_meV_per_atom": 86, "magnetic_order": "none"}, "notes_on_the_results": {"notes": ["Two bands meet at the valence top, to within 5 meV.", "The remaining notes are on the crystal's structure and ground state.", "At its size, the gap in r²SCAN is typically 20 to 40% too narrow, by our tests, and can be under half the real one."]}, "run_times": {"this_property": ["r²SCAN single point with band energies, 6 runs (4 atoms, 256 k-points): from 8 s (bands at 58 k-points) to 13 s (bands at 320 k-points) on 4 vCPUs (AMD EPYC), summing to 65 s.", "BoltzTraP2, band interpolation and Boltzmann transport (4 atoms, 4 bands, 705 irreducible k-points): 34 s on 4 vCPUs (AMD EPYC).", "Together these used 6.6 vCPU-minutes."]}}